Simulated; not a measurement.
{"formula": "CaTiO3", "space_group": "I4/mcm", "property": "quasiparticle band gap", "method": {"name": "G₀W₀ from r²SCAN with the DFT code's correction for the incomplete basis, without phonons or spin–orbit coupling", "program": "The DFT code, with the basis correction from", "known_error": "In our tests on 28 compounds of Ti, V or Cr, G₀W₀ from r²SCAN with the basis correction and the self-energy's diagonal alone missed 9 measured band gaps by 0.3 eV on average (by 6% in the median) and by 0.9 at worst, and was too wide in 7 and too narrow in 2. It lay from 0.27 eV below to 2.61 eV above the 19 measured optical gaps, which excitons can lower, and differed from them by 32% in the median. Spin–orbit coupling was included in 24 of those tests."}, "notes": ["Excitons absorb light below this gap: by some tens of meV in a covalent semiconductor, by up to several tenths of an eV in an oxide, and by 1 to 4 eV where molecular ions or separate groups, such as NO₂⁻ or VO₄³⁻, hold them.", "Coordinates of k are in the reciprocal axes of the conventional cell."], "structure": {"cell": {"a": 5.362, "c": 7.778}, "sites": [["Ca", "4b", 0, 0.5, 0.25], ["Ti", "4c", 0, 0, 0], ["O", "4a", 0, 0, 0.25], ["O", "8h", 0.1914, 0.6914, 0]], "relaxed_in": "r²SCAN", "starting_structure": "a calculated one from the Materials Project"}, "values": {"band_gap_eV": 3.98, "gap_type": "direct, or nearly so", "valence_top_at": "near k = (0.21, 0.21, 0)", "conduction_bottom_at": "near k = (0.21, 0.21, 0)", "least_direct_gap_eV": 3.98, "numerical_error_eV": 0.25, "quasiparticle_weight_at_valence_top": 0.74, "quasiparticle_weight_at_conduction_bottom": 0.75, "gap_between_the_same_states_in_r²SCAN_eV": 2.75, "gap_between_the_same_states_with_bare_exchange_eV": 14.8}, "measured": ["Measured on CaTiO3 (Pnma): band gap 3.4 eV (single crystal).", "Measured on CaTiO3 (Pnma): band gap 3.6 eV (approximate).", "Measured on CaTiO3 (orthorhombic perovskite, Pnma): smallest direct gap 3.5 eV (Gamma-Gamma, approximate)."], "ground_state": {"method": "r²SCAN", "program": "dft", "energy_above_hull_meV_per_atom": 18, "band_gap_eV": 2.74, "magnetic_order": "none"}, "notes_on_the_results": {"notes": ["Other k-points, in another valley or along a flat band, lie so near an edge in energy that whether the gap is direct is too close to tell. Taken at face value, the valence band is about as high at the zone-boundary point k = (0.5, 0.5, 0) as at a point near k = (0.21, 0.21, 0), and the conduction band is about as high at Γ as at a point near k = (0.21, 0.21, 0).", "On 64 k-points, with the screening and the empty bands cut off at 100 eV, G₀W₀'s gap is an unconverged 3.99 eV between the final edge states. Extrapolating the mesh, from 32 and 64 points, changes that by +0.04 eV. The DFT code's own correction for the incomplete basis, taken from two further runs on that finer mesh, one without it and one with it and with the program's own choice of bands and screening cutoff, changes it by −0.05 eV. The numerical error is about ±0.25 eV, mostly from the basis. The basis's share of that error isn't measured for this crystal, but is taken as 40% of the correction, and at least 0.25 eV.", "The compact d levels of Ti converge very slowly with the basis in GW, so where they form a band edge, the gap rests on the DFT code's correction for that basis, and may be off by a few tenths of an eV. Its accuracy isn't established for Ti, where the error may be larger.", "As is usual, this G₀W₀ takes only the self-energy's diagonal, and linearises the quasiparticle equation. The weights Z are from the runs without the basis correction.", "The DFT code gives the quasiparticle levels and their correction for the basis, and our own scripts extrapolate them in k-points and interpolate them onto a denser mesh of k-points.", "The remaining notes are on the crystal's structure and ground state.", "The crystal lies 18 meV per atom above another structure of this formula, a measured one (COD 1567488) in space group Pnma."]}, "run_times": {"this_property": ["G₀W₀@r²SCAN quasiparticle energies with their ground state, 2 runs (10 atoms, 294 bands, 100 eV screening cutoff): 16 s (32 k-points) and 41 s (4×4×4 k-mesh) on 4 vCPUs (AMD EPYC).", "G₀W₀@r²SCAN quasiparticle energies without the basis correction, with their ground state (10 atoms, 4×4×4 k-mesh, 294 bands, 100 eV screening cutoff): 34 s on 4 vCPUs (Intel Xeon).", "G₀W₀@r²SCAN quasiparticle energies with the basis correction, with their ground state (10 atoms, 4×4×4 k-mesh, 219 bands, 100 eV screening cutoff): 38 s on 4 vCPUs (Intel Xeon).", "Together these used 8.6 vCPU-minutes."]}}